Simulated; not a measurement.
{"formula": "BiAlO3", "space_group": "R3c", "property": "point defect", "of": {"defect": "Cl on O's site"}, "method": {"name": "r²SCAN supercell at one k-point, searched from several starting structures in PBEsol, corrected for its size, and set against HSE06's band edges", "program": "VASP 6.6.1, with our DFT code for the band edges and the permittivity, and pydefect 0.10.1 for the correction", "known_error": "Twenty donors' levels were 0.15 eV from measured ones on average, but the seven deeper than 0.1 eV were 0.4 off and the worst 1.4; formation energies were 0.5 eV off for Schottky and Frenkel pairs, nearly all in halides, and a like calculation of neutral oxygen vacancies was 0.8 eV off."}, "notes": ["Charges from +1 to −1 were calculated, in a supercell of 80 atoms whose images lie 10.7 Å apart. There, at one mean-value k-point, away from Γ, VASP relaxed nine defect structures with PBEsol, and then, with r²SCAN, the best at each charge that the defect held. A relaxation stops, often at its first step in the second functional, once it is predicted to gain under 4 meV more in the first or 8 meV in the second, and that gain is counted. One that runs out of steps may have up to 50 meV left. The size correction (after Kumagai and Oba) uses a static permittivity of 30 to 56 by axis.", "Only the nearest neighbours are listed, so longer bonds may be left out. In such a compound of Bi, HSE06's gap may be too wide as well as too narrow, and the levels' depths err with it. The edges' error also passes into the formation energies of charged states, and of those with a shallow or localised carrier.", "The remaining notes are on the crystal's structure and ground state.", "The measured crystal that matches it was made under high pressure, and may be only metastable at normal pressure.", "A real form can lie above another if it is made at high pressure or temperature. DFT can also misrank two forms, as r²SCAN puts rutile above anatase, and hcp Co above bcc.", "With spin–orbit coupling a gap in r²SCAN is usually too narrow, so it needn't be nearer the real one than the gap without."], "caution": "Some of these results are doubtful; see the notes after them.", "values": {"host_band_gap_eV": 4.14, "stable_charges": [1, 0], "further_charges_may_be_stable": true, "transition_levels": [{"charges": "+1/0", "above_valence_band_eV": 4.13, "below_conduction_band_eV": 0.01}], "formation_energy_with_fermi_level_at_valence_band_top_eV": {"+1": 1.22, "0": 5.35}, "formation_energy_with_fermi_level_in_mid_gap_eV": 3.29, "growth_for_these_energies": {"favours_the_defect": "most", "chemical_potentials_from_elements_at_0_K_eV": {"Cl": -2.27, "O": -2.14}, "in_equilibrium_with": ["the phases into which the crystal would decompose, in its place", "elemental Bi", "solid Bi₂Al₄O₉ from the Materials Project", "solid Bi₂₄O₃₁Cl₁₀ from the Materials Project"]}, "unpaired_electrons": {"+1": 0, "0": 1}}, "structure": {"cell": {"a": 5.373, "c": 13.358}, "sites": [["Bi", "6a", 0, 0, 0], ["Al", "6a", 0, 0, 0.2241], ["O", "18b", 0.1352, 0.3445, 0.295]], "relaxed_in": "r²SCAN", "starting_structure": "a measured one from the Crystallography Open Database"}, "ground_state": {"method": "r²SCAN", "program": "our DFT code", "energy_above_hull_meV_per_atom": 53, "magnetic_order": "none"}, "notes_on_the_results": {"notes": ["Aligned by the mean electrostatic potential, HSE06's valence-band top lies 0.67 eV below r²SCAN's, and its conduction-band bottom 0.06 eV above r²SCAN's, whose gap is 3.41 eV with the supercell's settings. These values leave out spin–orbit coupling, which narrows the ground state's gap by 0.43 eV. Unless it is said below, a deep level stays put while those edges move, so its depth changes by that edge's shift.", "At the level (+1/0) the electron is localised on a single Bi (one with 1 Cl and 6 O neighbours), though it is at the point of spreading. Its energy is taken from the orbital that it fills, in the distorted cell with that orbital empty, since r²SCAN would spread it out, and moves with the conduction-band bottom from r²SCAN to HSE06. It isn't known whether the defect can turn negative, since no starting structure put a second electron into the first one's distortion.", "At a charge of +1, it has 2 Al at 2.19 to 2.29 Å and 2 Bi at 2.72 to 2.77 Å, where O had 2 Al at 1.87 to 1.98 Å and 2 Bi at 2.29 to 2.54 Å. At a charge of 0 the defect has the localised electron. 56% of its orbital is on one Bi. The Bi's 6 bonds to O, of 2.26 to 2.62 Å, change by between −0.08 and +0.37 Å, and its bond to Cl, of 3.04 Å, shortens by 0.08 Å.", "These energies put the crystal 53 meV per atom above its competing phases of other formulas, so it is taken as level with them, which narrows the chemical potentials' range or fixes them.", "These further numbers aren't settled. The distortion that traps the electron costs 0.96 eV, so that its light would peak at 3.17 eV.", "Cl₂ and O₂ are taken as no richer than at 1000 K and 1 bar, and all else is at 0 K. No growth is in equilibrium with so unstable a crystal. Its own atoms' chemical potentials are on average 0.05 eV higher than those that are used, and one element's may be several times that, which would shift the formation energies, but not the levels.", "The remaining notes are on the crystal's structure and ground state.", "Another structure of this formula, one built by analogy with a form of BiGaO₃, in space group Pcca, lies 7 meV per atom below the crystal.", "Without spin–orbit coupling, a wide gap in r²SCAN of an oxide of Bi is typically within about 10% of the measured edge of absorption."]}, "run_times": {"this_property": ["Our DFT code, r²SCAN single point (10 atoms, 108 k-points): 6 s on 4 vCPUs (AMD EPYC).", "Our DFT code, HSE06 single point with band energies (10 atoms, 4×4×4 k-mesh, bands at 1 k-point): 13 s on 16 vCPUs (AMD EPYC).", "Our DFT code, r²SCAN single point with band energies (10 atoms, 196 k-points, bands at 4 k-points): 8 s on 4 vCPUs (AMD EPYC).", "Our DFT code, r²SCAN DFPT Γ-point phonons, permittivity and Born charges with their ground state (10 atoms, 108 k-points, further k-points of its own for the field's response): 13 s on 16 vCPUs (AMD EPYC).", "pydefect, finite-size charge corrections, 15 runs: 2 to 3 s each on 4 vCPUs (AMD EPYC), summing to 37 s.", "Its runs, timed or not, include those on the perfect crystal, and any on an element, but not those behind its hull of competing phases."]}}